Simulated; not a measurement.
{"formula": "C24H32CdN4O14S2", "space_group": "P-1", "property": "point defect", "of": {"defect": "H vacancy", "site_is_one_of": [["H", "2i", 0.0654, 0.1031, 0.625], ["H", "2i", 0.0921, 0.3002, 0.8783], ["H", "2i", 0.0677, 0.79, 0.6599], ["H", "2i", 0.085, 0.1379, 0.18], ["H", "2i", 0.0818, 0.483, 0.2043], ["H", "2i", 0.1132, 0.6821, 0.774], ["H", "2i", 0.1313, 0.7053, 0.4757], ["H", "2i", 0.2174, -0.0033, 0.1894], ["H", "2i", 0.2504, 0.9021, 0.4507], ["H", "2i", 0.2862, 0.5558, 0.5587], ["H", "2i", 0.2634, 0.3157, 0.2514], ["H", "2i", 0.2978, 0.9317, 0.5689], ["H", "2i", 0.333, 0.3433, 0.9445], ["H", "2i", 0.466, 0.8703, -0.0184], ["H", "2i", 0.4825, 0.3625, 0.6596], ["H", "2i", 0.5019, 0.2322, 0.2705]]}, "method": {"name": "r²SCAN+rVV10 supercell at one k-point, searched from several starting structures in PBEsol, corrected for its size, and set against HSE06's band edges", "program": "VASP 6.6.1, with our DFT code for the band edges and the permittivity, and pydefect 0.10.1 for the correction"}, "notes": ["The remaining notes are on the crystal's structure and ground state.", "The gap in r²SCAN+rVV10 is typically 20 to 30% too narrow, by our tests."], "caution": "Some of these results are doubtful; see the notes after them.", "structure": {"cell": {"a": 6.66, "b": 10.318, "c": 11.445, "alpha": 76.49, "beta": 74.61, "gamma": 81.12}, "sites": [["N", "2i", 0.1787, 0.7934, 0.0482], ["N", "2i", 0.4177, 0.3203, 0.2454], ["H", "2i", 0.0654, 0.1031, 0.625], ["H", "2i", 0.0921, 0.3002, 0.8783], ["H", "2i", 0.0677, 0.79, 0.6599], ["H", "2i", 0.085, 0.1379, 0.18], ["H", "2i", 0.0818, 0.483, 0.2043], ["H", "2i", 0.1132, 0.6821, 0.774], ["H", "2i", 0.1313, 0.7053, 0.4757], ["H", "2i", 0.2174, -0.0033, 0.1894], ["H", "2i", 0.2504, 0.9021, 0.4507], ["H", "2i", 0.2862, 0.5558, 0.5587], ["H", "2i", 0.2634, 0.3157, 0.2514], ["H", "2i", 0.2978, 0.9317, 0.5689], ["H", "2i", 0.333, 0.3433, 0.9445], ["H", "2i", 0.466, 0.8703, -0.0184], ["H", "2i", 0.4825, 0.3625, 0.6596], ["H", "2i", 0.5019, 0.2322, 0.2705], ["Cd", "1a", 0, 0, 0], ["C", "2i", -0.003, 0.6878, 0.4476], ["C", "2i", 0.0606, 0.4421, 0.5309], ["C", "2i", 0.0761, 0.6862, 0.1087], ["C", "2i", 0.1137, 0.2023, 0.6102], ["C", "2i", 0.1755, 0.5646, 0.1553], ["C", "2i", 0.2358, 0.4577, 0.5709], ["C", "2i", 0.2872, 0.2207, 0.6482], ["C", "2i", 0.3483, 0.3487, 0.6287], ["C", "2i", 0.3871, 0.7819, 0.0304], ["C", "2i", 0.3921, 0.5527, 0.1378], ["C", "2i", 0.4985, 0.6636, 0.0728], ["C", "2i", 0.4814, 0.5725, 0.8144], ["O", "2i", -0.0013, 0.739, 0.7413], ["O", "2i", 0.145, 0.0639, 0.1353], ["O", "2i", 0.2002, 0.8938, 0.5397], ["O", "2i", 0.3083, 0.0776, 0.8639], ["O", "2i", 0.2899, 0.5701, 0.8316], ["O", "2i", 0.4008, 0.9643, 0.6893], ["O", "2i", 0.3667, 0.8857, 0.29], ["S", "2i", 0.4164, 0.0835, 0.7333]], "relaxed_in": "r²SCAN+rVV10", "starting_structure": "a measured one from the Crystallography Open Database"}, "values": {"stable_charges": null, "transition_levels": null, "formation_energy_with_fermi_level_at_valence_band_top_eV": null, "formation_energy_with_fermi_level_in_mid_gap_eV": null}, "ground_state": {"method": "r²SCAN+rVV10", "program": "our DFT code", "energy_above_hull_meV_per_atom": 166, "magnetic_order": "none"}, "notes_on_the_results": {"notes": ["Charges from +3 to −1 were calculated, in a supercell of 154 atoms whose images lie 11.4 Å apart. There, at one mean-value k-point, away from Γ, VASP relaxed nine defect structures with PBEsol, and then, with r²SCAN+rVV10, the best at each charge that the defect held. A relaxation stops, often at its first step in the second functional, once it is predicted to gain under 4 meV more in the first or 8 meV in the second, and that gain is counted. One that runs out of steps may have up to 50 meV left. The size correction (after Kumagai and Oba) uses a static permittivity of 3.8 to 6.0 by axis. Of the 16 sites that H has, only three were calculated.", "The band edges are HSE06's, by our DFT code, 3.9 eV apart. Aligned by the mean electrostatic potential, HSE06's valence-band top lies 0.35 eV below r²SCAN+rVV10's, and its conduction-band bottom 0.40 eV above r²SCAN+rVV10's, whose gap is 3.14 eV with the supercell's settings. Unless it is said below, a deep level stays put while those edges move, so its depth changes by that edge's shift.", "The defect's levels aren't settled, since at a charge of +3 and −1 a run didn't finish or didn't settle.", "The study goes on without counting those runs of the defect, so none of the numbers below is settled. That leaves no calculated state at a charge of +3 and −1, though one there may be stable. It may lie far lower, so any formation energy below may be far too high, and any charge beyond those that were calculated is a guess. As the Fermi level rises through the gap, the defect's charge goes from +1 to 0. (+1/0) lies 0.11 eV above the valence-band top and 3.79 eV below the conduction-band bottom.", "At a charge of +1, its nearest C (at first 1.08 Å away) moves about 0.3 Å outwards. At a charge of 0, with one unpaired electron and 73% of the atoms' spin on one C, its nearest C (at first 1.08 Å away) moves about 0.1 Å outwards.", "Formation energy, not settled: 2.21 eV with the Fermi level in mid-gap (2.10 eV at the valence-band top and 2.21 eV at the conduction-band bottom), with a chemical potential, counted from the element at 0 K, of −0.40 eV for H, in equilibrium with elemental C, solid H₂O from the Materials Project, solid (NH₄)₂S₅ from the Materials Project, solid (NH₄)₂CO₃·H₂O from OQMD and solid (NH₄)₂SO₄ from the Materials Project. By these energies the crystal can't form from H₂, N₂ and O₂ at 1000 K and 1 bar (−0.71 eV for H, −1.03 eV for N and −1.10 eV for O), so, of the growths that its competing phases allow, the one that needs the least of those gases is taken, whether or not it is the best. These energies put the crystal 166 meV per atom above its competing phases of other formulas, so it is taken as level with them, which narrows the chemical potentials' range or fixes them.", "At a charge of +3 and −1 at least one starting structure didn't settle, or rearranged the whole cell, and is left out. It didn't settle on every site, so a lower one may have been missed. (+1/0) lies inside r²SCAN+rVV10's own valence band, and is in the gap only if it really stays put while that edge moves to HSE06's.", "The remaining notes are on the crystal's structure and ground state.", "Its volume ends 8% smaller than in the measured structure from which it began. The calculation leaves out thermal and zero-point expansion."], "on_the_method": {"known_error": "This sort of defect wasn't checked systematically, but donors' levels deeper than 0.1 eV were 0.4 eV from measured ones on average, and anion vacancies' 0.6 eV; formation energies were 0.5 eV off for Schottky and Frenkel pairs, nearly all in halides, and a like calculation of neutral oxygen vacancies was 0.8 eV off."}}, "run_times": {"this_property": ["Our DFT code, r²SCAN single point, 2 runs (77 atoms): 12 s (18 k-points) and 28 s (60 k-points) on 16 vCPUs (AMD EPYC).", "Our DFT code, r²SCAN single point with band energies, 3 runs (77 atoms): from 23 s (18 k-points, bands at 22 k-points) to 36 s (18 k-points, bands at 62 k-points) on 16 vCPUs (AMD EPYC), summing to 83 s.", "Our DFT code, HSE06 single point with band energies (77 atoms, 12 k-points, bands at 2 k-points): 4.2 min on 32 vCPUs (AMD EPYC).", "Our DFT code, r²SCAN DFPT Γ-point phonons, permittivity and Born charges with their ground state (77 atoms, 18 k-points, further k-points of its own for the field's response): 5.0 min on 16 vCPUs (AMD EPYC).", "pydefect, finite-size charge corrections, 4 runs: 2 to 4 s each on 4 vCPUs (AMD EPYC), summing to 12 s.", "Its runs, timed or not, include those on the perfect crystal, and any on an element, but not those behind its hull of competing phases."]}}